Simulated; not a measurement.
{"formula": "Cu3TaS4", "space_group": "P-43m", "property": "point defect", "of": {"defect": "F on S's site"}, "method": {"name": "r²SCAN supercell at one k-point, searched from several starting structures in PBEsol, corrected for its size, and set against HSE06's band edges", "program": "VASP 6.6.1, with our DFT code for the band edges and the permittivity, and pydefect 0.10.1 for the correction"}, "notes": ["Charges from +1 to −1 were calculated, in a supercell of 48 atoms whose images lie 9.5 Å apart. There, at one mean-value k-point, away from Γ, VASP relaxed eleven defect structures with PBEsol, and then, with r²SCAN, the best at each charge that the defect held. A relaxation stops, often at its first step in the second functional, once it is predicted to gain under 4 meV more in the first or 8 meV in the second, and that gain is counted. One that runs out of steps may have up to 50 meV left. The size correction (after Kumagai and Oba) uses a static permittivity of 6.1.", "F₂ is taken as no richer than at 1000 K and 1 bar, and all else is at 0 K.", "The remaining notes are on the crystal's structure and ground state.", "r²SCAN puts Cu's and Ag's filled d levels too high, so such a compound's gap is typically 0.6 to 1.1 eV too narrow, and can close."], "caution": "Some of these results are doubtful; see the notes after them.", "values": {"host_band_gap_eV": 2.92, "stable_charges": [1, 0, -1], "transition_levels": [{"charges": "+1/0", "above_valence_band_eV": 2.0, "below_conduction_band_eV": 0.92}, {"charges": "0/-1", "above_valence_band_eV": 2.54, "below_conduction_band_eV": 0.38}], "formation_energy_with_fermi_level_at_valence_band_top_eV": {"+1": 0.52, "0": 2.53, "-1": 5.07}, "formation_energy_with_fermi_level_in_mid_gap_eV": 1.98, "growth_for_these_energies": {"favours_the_defect": "most", "chemical_potentials_from_elements_at_0_K_eV": {"F": -3.78, "S": -0.97}, "in_equilibrium_with": ["elemental Cu", "solid TaF₅ from the Materials Project", "solid Cu₂Ta₃S₆ from the Materials Project"]}, "unpaired_electrons": {"+1": 0, "0": 1, "-1": 0}, "capture_of_a_carrier": {"charge_before": 0, "captures": "hole", "zero_phonon_line_eV": 2.01, "relaxation_energy_eV": 0.5, "mean_phonon_energy_meV": 25, "huang_rhys_factor": 20.3, "classical_barrier_to_nonradiative_capture_eV": 1.14, "emission_peak_if_radiative_eV": 1.51, "emission_width_at_300_K_eV": 0.39}}, "structure": {"cell": {"a": 5.493}, "sites": [["Cu", "3c", 0, 0.5, 0.5], ["Ta", "1b", 0.5, 0.5, 0.5], ["S", "4e", 0.2576, 0.2576, 0.2576]], "relaxed_in": "r²SCAN", "starting_structure": "a calculated one from the Materials Project"}, "ground_state": {"method": "r²SCAN", "program": "our DFT code", "energy_above_hull_meV_per_atom": 0, "magnetic_order": "none"}, "notes_on_the_results": {"notes": ["Aligned by the mean electrostatic potential, HSE06's valence-band top lies 0.64 eV below r²SCAN's, and its conduction-band bottom 0.18 eV above r²SCAN's, whose gap is 2.10 eV with the supercell's settings. These values leave out spin–orbit coupling, which narrows the ground state's gap by 0.05 eV. Unless it is said below, a deep level stays put while those edges move, so its depth changes by that edge's shift.", "At a charge of +1, it has 1 Ta at 1.90 Å, where S had 1 Ta at 2.31 Å and 3 Cu at 2.36 Å (of which 3 Cu are now 2.79 to 2.84 Å away), and lies 0.3 Å off the site. At a charge of 0, with one unpaired electron and 59% of the atoms' spin on one Ta, it has 1 Ta at 1.96 Å and 1 Cu at 2.53 Å, where S had 1 Ta at 2.31 Å and 3 Cu at 2.36 Å (of which 2 Cu are now 2.56 to 3.18 Å away), and lies 0.7 Å off the site. At a charge of −1, it has 1 Ta at 2.05 Å and 2 Cu at 2.32 to 2.35 Å, where S had 1 Ta at 2.31 Å and 3 Cu at 2.36 Å (of which 1 Cu is now 3.14 Å away), and lies 1.1 Å off the site.", "At a charge of 0 the defect can capture a hole from the valence-band top, which frees 2.01 eV. The atoms then move, by 4.0 amu^½ Å in mass-weighted distance, and give 0.50 eV to phonons, so the emission peaks at 1.51 eV. Of that relaxation, 0.02 eV is the correction for the cell's size, mostly for the ions' polarisation beyond it. The motion and its forces are only those within the cell. By the forces that set off that motion, the phonons' mean energy is 25 meV, and so the Huang–Rhys factor is 20. That makes the band 0.26 eV wide at half its height in the cold, and 0.39 eV at 300 K. The two states' parabolas cross 1.1 eV up, which is the classical barrier to capture without light. Any error in HSE06's gap passes into these energies. Stiff modes rule the phonons' mean energy, so the Huang–Rhys factor is a lower bound. In our tests in GaN, this method's emission peaks were 0.15 to 0.9 eV too low.", "Only the nearest neighbours are listed, so longer bonds may be left out. HSE06 often makes so wide a gap too narrow, by a few tenths of an eV or, in the widest, by over 2 eV, so levels may lie further from one edge or both than is given, and one just inside the true gap may be missed. The edges' error also passes into the formation energies of charged states, and of those with a shallow or localised carrier."], "on_the_method": {"known_error": "Twenty donors' levels were 0.15 eV from measured ones on average, but the seven deeper than 0.1 eV were 0.4 off and the worst 1.4; formation energies were 0.5 eV off for Schottky and Frenkel pairs, nearly all in halides, and a like calculation of neutral oxygen vacancies was 0.8 eV off."}}, "run_times": {"this_property": ["Our DFT code, r²SCAN single point (8 atoms, 54 k-points): 5 s on 4 vCPUs (AMD EPYC 9R45).", "Our DFT code, HSE06 single point with band energies (8 atoms, 54 k-points, bands at 4 k-points): 18 s on 16 vCPUs (AMD EPYC).", "Our DFT code, r²SCAN single point with band energies (8 atoms, 108 k-points, bands at 4 k-points): 3 s on 4 vCPUs (AMD EPYC).", "Our DFT code, r²SCAN DFPT Γ-point phonons, permittivity and Born charges with their ground state (8 atoms, 5×5×5 k-mesh, further k-points of its own for the field's response): 19 s on 16 vCPUs (AMD EPYC).", "pydefect, finite-size charge corrections, 12 runs: 2 to 4 s each on 4 vCPUs (Intel Xeon), summing to 27 s.", "Its runs, timed or not, include those on the perfect crystal, and any on an element, but not those behind its hull of competing phases."]}}